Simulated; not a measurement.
{"formula": "Ba2Cu2Cd2S5", "space_group": "C2/m", "property": "point defect", "of": {"defect": "N on S's site", "site": ["S", "4i", 0.1285, 0, 0.4409]}, "method": {"name": "r²SCAN supercell at one k-point, searched from several starting structures in PBEsol, corrected for its size, and set against HSE06's band edges", "program": "VASP 6.6.1, with our DFT code for the band edges and the permittivity, and pydefect 0.10.1 for the correction", "known_error": "Twenty-four acceptors' levels were 0.26 eV from measured ones on average, and mostly too deep; formation energies were 0.5 eV off for Schottky and Frenkel pairs, nearly all in halides, and a like calculation of neutral oxygen vacancies was 0.8 eV off."}, "notes": ["Charges from +1 to −1 were calculated, in a supercell of 55 atoms whose images lie 10.1 Å apart. There, at one mean-value k-point, away from Γ, VASP relaxed twelve defect structures with PBEsol, and then, with r²SCAN, the best at each charge that the defect held. A relaxation stops, often at its first step in the second functional, once it is predicted to gain under 4 meV more in the first or 8 meV in the second, and that gain is counted. One that runs out of steps may have up to 50 meV left. The size correction (after Kumagai and Oba) uses a static permittivity of 11.6 to 19.9 by axis. Of three sites it is on the one that is lowest at a charge of −1, by 0.25 and 0.60 eV in PBEsol. Its other charges were started only there, and on another site its levels may differ.", "N₂ is taken as no richer than at 1000 K and 1 bar, and all else is at 0 K.", "The remaining notes are on the crystal's structure and ground state.", "r²SCAN puts Cu's and Ag's filled d levels too high, so such a compound's gap is typically 0.6 to 1.1 eV too narrow, and can close."], "caution": "Some of these results are doubtful; see the notes after them.", "structure": {"cell": {"a": 14.717, "b": 4.102, "c": 9.204, "beta": 113.58}, "sites": [["Ba", "4i", 0.3298, 0, 0.8038], ["Cu", "4i", 0.3759, 0, 0.4533], ["Cd", "4i", 0.0503, 0, 0.7572], ["S", "2a", 0, 0, 0], ["S", "4i", 0.1285, 0, 0.4409], ["S", "4i", 0.3369, 0, 0.1852]], "relaxed_in": "r²SCAN", "starting_structure": "a calculated one from the Open Quantum Materials Database"}, "values": {"host_band_gap_eV": 2.19, "stable_charges": [1, 0, -1], "transition_levels": [{"charges": "+1/0", "above_valence_band_eV": 0.31, "below_conduction_band_eV": 1.88}, {"charges": "0/-1", "above_valence_band_eV": 0.69, "below_conduction_band_eV": 1.5}], "formation_energy_with_fermi_level_at_valence_band_top_eV": {"+1": 3.35, "0": 3.66, "-1": 4.36}, "formation_energy_with_fermi_level_in_mid_gap_eV": 3.26, "growth_for_these_energies": {"favours_the_defect": "most", "chemical_potentials_from_elements_at_0_K_eV": {"N": -1.03, "S": -0.72}, "in_equilibrium_with": ["the phases into which the crystal would decompose, in its place", "elemental Cu", "N₂ gas at 1000 K and 1 bar", "solid CdS from the Materials Project", "solid Ba₂CdS₃ from the Materials Project", "solid BaCu₃S₃ from Alexandria"]}, "unpaired_electrons": {"+1": 0, "0": 1, "-1": 0}}, "ground_state": {"method": "r²SCAN", "program": "our DFT code", "energy_above_hull_meV_per_atom": 9, "magnetic_order": "none"}, "notes_on_the_results": {"notes": ["Aligned by the mean electrostatic potential, HSE06's valence-band top lies 0.61 eV below r²SCAN's, and its conduction-band bottom 0.08 eV above r²SCAN's, whose gap is 1.50 eV with the supercell's settings. Unless it is said below, a deep level stays put while those edges move, so its depth changes by that edge's shift.", "At a charge of −1, it has 2 Cu at 1.87 Å, 1 Cd at 2.20 Å and 2 Ba at 2.81 Å, where S had 2 Cu at 2.28 Å, 1 Cd at 2.53 Å and 2 Ba at 3.28 Å, and lies 0.3 Å off the site, and 2 Cu atoms have moved 0.8 Å towards the defect's site. At a charge of 0, with one unpaired electron and 85% of the atoms' spin on one N and two Cu, it has 2 Cu at 1.87 Å, 1 Cd at 2.24 Å and 2 Ba at 3.41 Å, where S had 2 Cu at 2.28 Å, 1 Cd at 2.53 Å and 2 Ba at 3.28 Å. At a charge of +1, it has 2 Cu at 1.83 Å and 1 Cd at 2.26 Å, where S had 2 Cu at 2.28 Å, 1 Cd at 2.53 Å and 2 Ba at 3.28 Å (of which 2 Ba are now 3.53 Å away).", "These energies put the crystal 9 meV per atom above its competing phases of other formulas, which is within the functional's error, so it is taken as level with them, which narrows the chemical potentials' range or fixes them.", "The following capture's numbers are only for information, and aren't settled, since its level may in truth be shallow. At a charge of 0 the defect can capture an electron from the conduction-band bottom, which frees 1.50 eV. The atoms then move, by 9.9 amu^½ Å in mass-weighted distance, and give 1.05 eV to phonons, so the emission peaks at 0.45 eV. Of that relaxation, 0.17 eV is the correction for the cell's size, mostly for the ions' polarisation beyond it. The motion and its forces are only those within the cell. By the forces that set off that motion, the phonons' mean energy is 17 meV, and so the Huang–Rhys factor is 61. That makes the band 0.32 eV wide at half its height in the cold, and 0.56 eV at 300 K. The two states' parabolas cross 0.05 eV up, which is the classical barrier to capture without light. Any error in HSE06's gap passes into these energies.", "The level (+1/0) lies inside r²SCAN's own valence band, and would leave the gap if it moved with that edge to HSE06's. The depth of the level (0/−1) is nearly all the valence-band top's move to HSE06's and the size correction, so it may in truth be shallow. Only the nearest neighbours are listed, so longer bonds may be left out."]}, "run_times": {"this_property": ["Our DFT code, r²SCAN single point (11 atoms, 36 k-points): 12 s on 4 vCPUs (Intel Xeon).", "Our DFT code, HSE06 single point with band energies (11 atoms, 60 k-points, bands at 5 k-points): 3.1 min on 16 vCPUs (Intel Xeon).", "Our DFT code, r²SCAN single point with band energies (11 atoms, 108 k-points, bands at 4 k-points): 21 s on 4 vCPUs (Intel Xeon).", "Our DFT code, r²SCAN DFPT Γ-point phonons, permittivity and Born charges with their ground state (11 atoms, 108 k-points, further k-points of its own for the field's response): 80 s on 16 vCPUs (AMD EPYC).", "pydefect, finite-size charge corrections, 17 runs: 1 to 5 s each on 4 vCPUs, summing to 41 s.", "Its runs, timed or not, include those on the perfect crystal, and any on an element, but not those behind its hull of competing phases."]}}